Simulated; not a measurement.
{"formula": "C7H4CoO2S", "space_group": "C2/c", "property": "band gap", "method": {"name": "HSE06, without phonons or spin–orbit coupling", "program": "dft", "known_error": "In our tests on 44 magnetic insulators of 3d metals, HSE06 missed the measured gap, mostly an edge of absorption, by 0.7 eV on average, and was usually too wide."}, "notes": ["Excitations within a partly filled d shell can absorb light far below this gap.", "Coordinates of k are in the reciprocal axes of the conventional cell.", "The remaining notes are on the crystal's structure and ground state.", "r²SCAN+rVV10 can choose the wrong magnetic order, or give one to a crystal that really has none."], "structure": {"cell": {"a": 27.707, "b": 7.582, "c": 6.563, "beta": 101.92}, "sites": [["Co", "8f", 0.2228, 0.0529, 0.496], ["H", "8f", 0.0064, 0.185, 0.5445], ["H", "8f", 0.0351, 0.4908, 0.6397], ["H", "8f", 0.0676, 0.0572, 0.067], ["H", "8f", 0.1247, 0.4484, 0.246], ["C", "8f", 0.0455, 0.2134, 0.5916], ["C", "8f", 0.0614, 0.3844, 0.6449], ["C", "8f", 0.0796, 0.0773, 0.6028], ["C", "8f", 0.1115, 0.419, 0.7055], ["C", "8f", 0.1301, 0.1102, 0.6625], ["C", "8f", 0.1461, 0.2844, 0.7111], ["C", "8f", 0.1989, 0.3358, 0.7667], ["O", "8f", 0.2112, 0.4485, 0.9083], ["O", "8f", 0.2298, 0.2706, 0.6666], ["S", "8f", 0.1705, 0.0735, 0.1829]], "relaxed_in": "r²SCAN+rVV10", "starting_structure": "a measured one from the Crystallography Open Database"}, "values": {"band_gap_eV": 3.11, "gap_type": "direct", "valence_top_at": "zone-boundary point k = (1, 0, 0)", "conduction_bottom_at": "zone-boundary point k = (1, 0, 0)", "least_direct_gap_eV": 3.11}, "ground_state": {"method": "r²SCAN+rVV10", "program": "dft", "energy_above_hull_meV_per_atom": 228, "band_gap_eV": 1.32, "magnetic_order": "antiferromagnetic"}, "notes_on_the_results": {"notes": ["The valence bands are as high at Γ, to within 0.01 eV."]}, "run_times": {"this_property": ["HSE06 single point with band energies (60 atoms, 12 k-points, bands at 5 k-points, spin-polarised): 2.1 min on 32 vCPUs (AMD EPYC)."]}}